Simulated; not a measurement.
{"formula": "K5SnSb3", "space_group": "P2_1/c", "property": "electric field gradients and quadrupole couplings", "method": {"name": "r²SCAN+rVV10", "program": "dft", "known_error": "In our tests on 74 crystals, 83 quadrupole couplings of various elements lay typically 10% from the measured ones, and within 25% four times in five, though small ones can be far off."}, "notes": ["The gradients are for atoms at rest. Vzz is the tensor's principal value of largest size. A coupling is the size of eQVzz/h, for the isotope's tabulated quadrupole moment Q (Stone, IAEA, INDC(NDS)-0833, 2021). A site's number counts its element's sites in the structure's order.", "Spin–orbit coupling is left out, which can move the gradients at and beside Sn and Sb. In our tests it moved some heavy elements' by next to nothing, and Bi's in Bi₂Se₃ by over half.", "The remaining notes are on the crystal's structure and ground state.", "Without spin–orbit coupling, a narrow gap in r²SCAN+rVV10 of a compound of Sb, Te, Hg or Tl can be too wide as well as too narrow."], "caution": "Some of these results are doubtful; see the notes after them.", "structure": {"cell": {"a": 9.79, "b": 8.614, "c": 18.785, "beta": 121.28}, "sites": [["K", "4e", 0.0014, 0.1787, 0.4214], ["K", "4e", 0.06, 0.5014, 0.7581], ["K", "4e", 0.2895, 0.003, 0.0897], ["K", "4e", 0.3188, 0.1665, 0.741], ["K", "4e", 0.4088, 0.5158, 0.0767], ["Sn", "4e", 0.3372, 0.6439, 0.4126], ["Sb", "4e", 0.0727, 0.74, 0.9194], ["Sb", "4e", 0.3474, 0.7353, 0.2706], ["Sb", "4e", 0.3554, 0.1923, 0.9346]], "relaxed_in": "r²SCAN+rVV10", "starting_structure": "a measured one from the Crystallography Open Database"}, "values": {"sites": {"K1": {"Vzz_1e21_V_per_m2": 0.84, "asymmetry": 0.88, "isotope": "39K", "quadrupole_coupling_size_MHz": 1.22, "highest_NQR_line_MHz": 0.684}, "K2": {"Vzz_1e21_V_per_m2": 2.48, "asymmetry": 0.78, "isotope": "39K", "quadrupole_coupling_size_MHz": 3.61, "highest_NQR_line_MHz": 1.98}, "K3": {"Vzz_1e21_V_per_m2": 1.83, "asymmetry": 0.99, "isotope": "39K", "quadrupole_coupling_size_MHz": 2.67, "highest_NQR_line_MHz": 1.54}, "K4": {"Vzz_1e21_V_per_m2": 0.72, "asymmetry": 0.91, "isotope": "39K", "quadrupole_coupling_size_MHz": 1.05, "highest_NQR_line_MHz": 0.592}, "K5": {"Vzz_1e21_V_per_m2": -2.83, "asymmetry": 0.66, "isotope": "39K", "quadrupole_coupling_size_MHz": 4.12, "highest_NQR_line_MHz": 2.21}, "Sn": {"Vzz_1e21_V_per_m2": -5.65, "asymmetry": 0.75}, "Sb1": {"Vzz_1e21_V_per_m2": 37.5, "asymmetry": 0.22, "Vzz_axis": "towards a neighbouring Sn", "isotope": "121Sb", "quadrupole_coupling_size_MHz": 492, "highest_NQR_line_MHz": 146}, "Sb2": {"Vzz_1e21_V_per_m2": 38.1, "asymmetry": 0.07, "Vzz_axis": "towards a neighbouring Sn", "isotope": "121Sb", "quadrupole_coupling_size_MHz": 500, "highest_NQR_line_MHz": 150}, "Sb3": {"Vzz_1e21_V_per_m2": -35.0, "asymmetry": 0.54, "Vzz_axis": "at 88° to its shortest bond (to Sn)", "isotope": "121Sb", "quadrupole_coupling_size_MHz": 459, "highest_NQR_line_MHz": 131}}}, "ground_state": {"method": "r²SCAN+rVV10", "program": "dft", "energy_above_hull_meV_per_atom": 0, "magnetic_order": "none"}, "notes_on_the_results": {"notes": ["By Löwdin's projections, Sb1's p orbital along the axis of Vzz holds 1.09 electrons, and the two across it 1.66 each on average; Sb2's p orbital along the axis of Vzz holds 1.09 electrons, and the two across it 1.65 each on average; Sb3's p orbital along the axis of Vzz holds 1.71 electrons, and the two across it 1.20 each on average. These counts move charge from anions to cations, so they compare only between sites with like neighbours, and to about 0.03 electron. In our tests such counts followed large changes of a gradient, but not always those of about 10%.", "Where the asymmetry is near 1, Vzz's sign and axis say little."]}, "run_times": {"this_property": ["r²SCAN+rVV10 single point with electric field gradients (36 atoms, 36 k-points): 38 s on 16 vCPUs (AMD EPYC).", "r²SCAN+rVV10 single point (36 atoms, 36 k-points): 59 s on 16 vCPUs (AMD EPYC).", "Together these used 26 vCPU-minutes."]}}